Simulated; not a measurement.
{"formula": "Cu2PaF8", "space_group": "I-42m", "property": "band gap", "method": {"name": "HSE06, without phonons or spin–orbit coupling", "program": "The DFT code, with its own PAW data", "known_error": "In our tests on 44 magnetic insulators of 3d metals, HSE06 missed the measured gap, mostly an edge of absorption, by 0.7 eV on average, and was usually too wide."}, "notes": ["Spin–orbit coupling, which is left out, splits the 5f bands of protactinium, and may change this gap markedly.", "HSE06 with spin–orbit coupling isn't set up here for magnets.", "The remaining notes are on the crystal's structure and ground state.", "Few compounds of Pa have been made, so a missing competing phase is likelier than usual.", "Without a U, r²SCAN can turn an insulating oxide or halide with moments into a metal.", "r²SCAN can give a metal moments that are too large, or that the real one lacks, and can choose the wrong order."], "caution": "The crystal's structure or ground state is in some doubt; see the notes after the results.", "values": {"band_gap_eV": 0.16, "gap_type": null, "least_direct_gap_eV": null, "band_gap_with_spin_orbit_eV": null, "sizes_of_the_largest_moments_within_atomic_spheres_μB": {"Cu": 0.48}}, "structure": {"cell": {"a": 5.099, "c": 10.838}, "sites": [["Cu", "4e", 0, 0, 0.3168], ["Pa", "2a", 0, 0, 0], ["F", "8i", 0.1833, 0.1833, 0.1719], ["F", "8i", 0.2177, 0.2177, 0.433]], "relaxed_in": "r²SCAN", "starting_structure": "a calculated one from the Open Quantum Materials Database"}, "ground_state": {"method": "r²SCAN", "program": "dft", "energy_above_hull_meV_per_atom": 34, "band_gap_eV": 0.0, "band_gap_with_spin_orbit_eV": 0.0, "magnetic_order": "ferromagnetic", "kind_of_order_is_decided_in_this_method": false}, "notes_on_the_results": {"notes": ["By itself the majority spin has a gap of 3.89 eV, and the minority spin one of 0.16.", "The band edges were sought over the whole zone, but the least direct gap wasn't.", "HSE06's state is the lowest that the DFT code found in a search among other orbitals, spin states and valences, in the ground state's cell and magnetic order.", "It lies 2.0 meV per atom below the state that HSE06 reaches without a search, which has no gap.", "Its electrons have less symmetry than the structure, which wasn't relaxed in that state.", "A distortion would probably widen the gap.", "The search can miss a lower state, and doesn't try orders of the charges or orbitals that need a larger cell.", "The gap is from a k-mesh of 128 points, and changes by under 1% on one of 363.", "The remaining notes are on the crystal's structure and ground state.", "The crystal's relaxation began in space group I-4 with 11 atoms in the primitive cell, and ended within 0.03 Å of the higher symmetry of space group I-42m.", "The magnetic order is undecided, since the lowest states are too close to rank with confidence.", "The ground state's Fermi level lies less than 0.1 eV above a gap of about 0.6 eV, with 1 electron between them for every 11 atoms, and less than 0.1 eV below a gap of about 0.7 eV, with 1 hole between them for every 11 atoms."]}, "run_times": {"this_property": ["HSE06 single point (11 atoms, 128 k-points, spin-polarised): 67 s on 16 vCPUs (Intel Xeon).", "HSE06 search for a lower state of the electrons (11 atoms, 128 k-points, spin-polarised): 21 min on 16 vCPUs (Intel Xeon).", "HSE06 single point with a search for the band edges (11 atoms, 128 k-points, spin-polarised): 1.9 min on 16 vCPUs (Intel Xeon).", "HSE06 single point with a search for the band edges, on a denser k-mesh (11 atoms, 363 k-points, spin-polarised): 5.7 min on 16 vCPUs (Intel Xeon).", "Together these used 7.8 vCPU-hours."]}}